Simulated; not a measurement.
{"formula": "V3TeI4Br3", "space_group": "P1", "property": "effective masses", "method": {"name": "r²SCAN+U+rVV10 without spin–orbit coupling or phonons, as the bare bands' conductivity masses, averaged over each edge's carriers at 300 K", "program": "The DFT code and BoltzTraP2 26.3.1"}, "notes": ["A carrier's mass is the harmonic mean over directions.", "The distance to the next band is the least at one k-point, among the states within 0.1 eV of the edge.", "A density-of-states mass is that of one band with both spins which would hold as many carriers.", "Spin–orbit coupling on its heavy atoms can change the masses markedly.", "The moments are held in their order, which a real crystal may have lost at 300 K. Another order, even of nearly the same energy, can halve or double a heavy mass.", "These masses can depend strongly on the U, and with the same U two codes differed by a quarter in one of our tests. Real carriers in such a crystal may hop as small polarons, which are left out.", "Coordinates of k are in the reciprocal axes of the conventional cell.", "The remaining notes are on the crystal's structure and ground state.", "In our tests on five chlorides and bromides, the gap in r²SCAN with a U was up to 1.5 eV too narrow.", "With spin–orbit coupling a gap in r²SCAN+U+rVV10 is usually too narrow, so it needn't be nearer the real one than the gap without.", "r²SCAN+U+rVV10 can choose the wrong magnetic order, or give one to a crystal that really has none.", "With a U, an order of the d orbitals can distort a crystal far more than it really does."], "caution": "Some of these results are doubtful; see the notes after them.", "structure": {"cell": {"a": 6.509, "b": 7.669, "c": 7.81, "alpha": 60.71, "beta": 89.13, "gamma": 89.26}, "sites": [["V", "1a", 0, 0, 0], ["V", "1a", 0.0009, 0.5439, 0.002], ["V", "1a", 0.9942, 0.5251, 0.4858], ["Te", "1a", 0.7326, 0.6801, 0.1721], ["I", "1a", 0.2481, 0.3513, 0.831], ["I", "1a", 0.7605, 0.6908, 0.6619], ["I", "1a", 0.7652, 0.183, 0.6665], ["I", "1a", 0.7646, 0.1903, 0.1548], ["Br", "1a", 0.2129, 0.8434, 0.3134], ["Br", "1a", 0.2186, 0.3747, 0.3213], ["Br", "1a", 0.2322, 0.8477, 0.8431]], "relaxed_in": "r²SCAN+U+rVV10 (U = 1 eV on V)", "starting_structure": "a calculated one, made by putting other elements into a structure from the Materials Project or the Crystallography Open Database and relaxing it with the learned potential PET-OMat"}, "values": {"electron_mass_mₑ": 6.5, "electron_masses_by_direction_mₑ": {"at 12° from b": 4.0, "at 11° from the normal to the ab plane": 7.2, "at 10° from a": 14}, "electron_mass_within_layers_mₑ": 5.2, "electron_density_of_states_mass_mₑ": 4.4, "effective_density_of_conduction_states_at_300_K_per_cm3": 2.3e+20, "conduction_bottom_at": "near k = (0.13, 0.48, −0.02)", "distance_to_the_next_conduction_band_of_its_spin_eV": 0.13, "distance_to_the_conduction_bottom_of_the_other_spin_eV": 1.46, "hole_mass_mₑ": 2.5, "hole_masses_by_direction_mₑ": {"at 19° from the normal to the ab plane": 1.5, "at 14° from b": 2.5, "at 18° from the normal to the bc plane": 7.8}, "hole_mass_within_layers_mₑ": 2.0, "hole_density_of_states_mass_mₑ": 2.9, "effective_density_of_valence_states_at_300_K_per_cm3": 1.3e+20, "valence_top_at": "near k = (0.24, 0.09, −0.06)", "distance_to_the_next_valence_band_of_its_spin_eV": 0.01, "distance_to_the_valence_top_of_the_other_spin_eV": 0.09}, "ground_state": {"method": "r²SCAN+U+rVV10", "program": "dft", "energy_above_hull_meV_per_atom": 141, "magnetic_order": "ferromagnetic"}, "notes_on_the_results": {"notes": ["HSE06 puts the conduction bottom at zone-boundary point k = (0, 0.5, 0), so the electrons' masses may differ from these.", "HSE06 puts the valence top at Γ, so the holes' masses may differ from these.", "The gap of these bands, 0.59 eV, is well under HSE06's, 1.51, but HSE06 can overstate the gaps of such compounds, so either may be the nearer.", "The real crystal may be a metal, without these band edges.", "The remaining notes are on the crystal's structure and ground state.", "The crystal's relaxation began in space group P3m1 with 11 atoms in the primitive cell, and didn't keep that symmetry."], "on_the_method": {"known_error": "We have no test on magnets or on bands as narrow as its electrons', whose masses depend strongly on the functional and the U, and whose real carriers often hop as small polarons."}}, "run_times": {"this_property": ["r²SCAN+U+rVV10 single point with band energies, 6 runs (11 atoms, 150 k-points, spin-polarised): from 56 s (bands at 264 k-points) to 1.8 min (bands at 92 k-points) on 16 vCPUs, summing to 8.5 min.", "BoltzTraP2, band interpolation and Boltzmann transport (11 atoms, 10 bands, 609 irreducible k-points): 12 s on 4 vCPUs (AMD EPYC).", "Together these used 2.3 vCPU-hours."]}}